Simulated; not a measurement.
{"formula": "Cu3NbTe4", "space_group": "P-43m", "property": "lattice thermal conductivity", "of": {"temperature_K": 300}, "method": {"name": "the phonons' Boltzmann equation with three-phonon, four-phonon and isotope scattering, and wave-like tunnelling between branches, on forces from r²SCAN+rVV10", "program": "The DFT code, phono3py 4.13 and FourPhonon 1.3, with our own scripts for the force constants", "known_error": "In our test of r²SCAN near 300 K on 44 crystals that are bonded in three dimensions, it lay typically 13% above single crystals' measured values and 50% above polycrystals', and one in ten was off by a factor of 2."}, "notes": ["The crystal is taken as perfectly ordered, and any mixing of its elements on one kind of site, as in a solid solution, would usually lower the conductivity, and greatly if their masses differ widely.", "The conductivity is a mean over directions, for the perfect lattice as it is at 0 K, whether or not that survives to this temperature.", "The force constants were fitted to the forces in 78 randomly displaced supercells, with Born charges found by perturbation theory with r²SCAN.", "The strongest bonds set the cubic forces' share, which says little of a loosely held atom.", "The carriers' medians are weighted by the heat that each mode carries, and that of the free path needn't be the product of the other two. These medians follow whichever modes still carry the heat, so more scattering can raise them.", "Branches are counted from the lowest at each wavevector.", "The phonons' mesh has 1,331 wavevectors, and a listed mode's share of the heat is that of all its equivalent wavevectors together. The modes nearest Γ also stand for the longer waves that the mesh misses, so their shares, and those of the lowest frequencies, depend on the mesh.", "Tunnelling between branches is in the conductivity, and is left out of the shares of the heat and of the medians.", "The grains' walls are taken to scatter every phonon.", "Wavevectors q are in the reciprocal axes of the conventional cell.", "The values leave out spin–orbit coupling.", "The remaining notes are on the crystal's structure and ground state.", "r²SCAN+rVV10 puts Cu's and Ag's filled d levels too high, so such a compound's gap is typically 0.6 to 1.1 eV too narrow, and can close."], "caution": "Some of these results are doubtful; see the notes after them.", "values": {"conductivity_W_per_m_K": 5.7, "isotopically_pure_conductivity_W_per_m_K": 5.8, "conductivity_in_100_nm_grains_W_per_m_K": 2.9, "frequency_below_which_heat_is_carried_in_100_nm_grains_cm-1": {"50%": 42, "90%": 87}, "percent_of_heat_by_the_lowest_three_branches_in_100_nm_grains": 77, "lattice_thermal_diffusivity_mm2_per_s": 3.7, "isochoric_heat_capacity_MJ_per_m3_K": 1.54, "heat_carriers": {"median_free_path_nm": 84, "median_speed_km_per_s": 1.7, "median_lifetime_ps": 52, "percent_of_heat_capacity_that_carries_half_the_heat": 1.2}, "frequency_below_which_heat_is_carried_cm-1": {"50%": 35, "90%": 63}, "percent_of_heat_by_frequency_cm-1": {"0 to 20": 24, "20 to 30": 18, "30 to 40": 22, "40 to 50": 14, "50 to 60": 10, "60 to 70": 4, "70 to 80": 1, "80 to 90": 2, "over 90": 4}, "percent_of_heat_by_branch": {"1": 26, "2": 30, "3": 31, "4": 4, "5": 2, "6": 1, "7 to 24": 7}, "modes_that_carry_the_most_heat": [{"branch": 3, "at": "q = (1/11, 0, 0)", "equivalent_wavevectors": 6, "frequency_cm-1": 17, "speed_km_per_s": 3.2, "lifetime_ps": 190, "percent_of_heat": 5.9}, {"branch": 3, "at": "q = (1/11, 1/11, 0)", "equivalent_wavevectors": 12, "frequency_cm-1": 24, "speed_km_per_s": 3.1, "lifetime_ps": 95, "percent_of_heat": 4.7}, {"branch": 1, "at": "q = (1/11, 0, 0)", "equivalent_wavevectors": 6, "frequency_cm-1": 10, "speed_km_per_s": 1.9, "lifetime_ps": 360, "percent_of_heat": 4.0}, {"branch": 2, "at": "q = (1/11, 0, 0)", "equivalent_wavevectors": 6, "frequency_cm-1": 10, "speed_km_per_s": 1.9, "lifetime_ps": 360, "percent_of_heat": 4.0}, {"branch": 2, "at": "q = (1/11, 1/11, 0)", "equivalent_wavevectors": 12, "frequency_cm-1": 14, "speed_km_per_s": 1.9, "lifetime_ps": 180, "percent_of_heat": 3.6}, {"branch": 1, "at": "q = (1/11, 1/11, 0)", "equivalent_wavevectors": 12, "frequency_cm-1": 14, "speed_km_per_s": 1.9, "lifetime_ps": 180, "percent_of_heat": 3.3}, {"branch": 3, "at": "q = (2/11, 1/11, 0)", "equivalent_wavevectors": 24, "frequency_cm-1": 36, "speed_km_per_s": 2.8, "lifetime_ps": 52, "percent_of_heat": 3.3}, {"branch": 3, "at": "q = (2/11, 1/11, 1/11)", "equivalent_wavevectors": 24, "frequency_cm-1": 40, "speed_km_per_s": 2.7, "lifetime_ps": 46, "percent_of_heat": 2.7}], "heat_capacity_weighted_anharmonic_linewidth_percent_of_frequency": 1.0, "cubic_forces_at_classical_thermal_displacements_percent_of_harmonic": 19, "four_phonon_percent_of_heat_carrying_phonons_scattering": 9, "tunnelling_percent_of_conductivity": 1}, "structure": {"cell": {"a": 5.906}, "sites": [["Cu", "3c", 0, 0.5, 0.5], ["Nb", "1b", 0.5, 0.5, 0.5], ["Te", "4e", 0.2408, 0.2408, 0.2408]], "relaxed_in": "r²SCAN+rVV10", "starting_structure": "a calculated one from the Materials Project"}, "ground_state": {"method": "r²SCAN+rVV10", "program": "dft", "energy_above_hull_meV_per_atom": 0, "magnetic_order": "none"}, "notes_on_the_results": {"notes": ["The conductivity would be 11% higher without four-phonon scattering, and 1% lower in the relaxation-time approximation.", "Our own correction for the longest sound waves, which phono3py's mesh samples poorly, gives 11% of the conductivity.", "By the fitted force constants, the lowest optical mode at Γ is 65 cm⁻¹, with 63% of its kinetic energy on Te and 37% on Cu; and the lowest mode of the waves that double the cell, at R, is 38 cm⁻¹, with 67% of its kinetic energy on Te and 33% on Cu. Under 40 cm⁻¹ the fit can be off by tens of cm⁻¹, and can hide a weak instability.", "A separate calculation of its harmonic spectrum, by frozen waves, found no imaginary mode at its own wavevectors."]}, "run_times": {"this_property": ["Drawing of randomly displaced supercells: 1 s on 4 vCPUs (AMD EPYC).", "r²SCAN+rVV10 single point, 56 runs: from 10 s (32 atoms, 2×2×2 k-mesh) to 24 s (40 atoms, 16 k-points) on 16 vCPUs (AMD EPYC), summing to 14 min.", "r²SCAN+rVV10 single point, 26 runs: from 17 s (24 atoms, 2×2×2 k-mesh) to 31 s (24 atoms, 12 k-points) on 4 vCPUs (AMD EPYC), summing to 11 min.", "r²SCAN DFPT permittivity and Born charges with their ground state (8 atoms, 5×5×5 k-mesh, further k-points of its own for the field's response): 46 s on 4 vCPUs (AMD EPYC).", "phono3py and FourPhonon, phonon Boltzmann transport with three-phonon scattering and randomly sampled four-phonon processes, after a fit of force constants to given forces (8 atoms, 1,331 three-phonon q-points): 61 s on 16 vCPUs (AMD EPYC).", "Together these used 4.9 vCPU-hours."]}}